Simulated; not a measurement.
{"formula": "ThO2", "space_group": "Fm-3m", "property": "lattice thermal conductivity", "of": {"temperature_K": 600}, "method": {"name": "the phonons' Boltzmann equation with three-phonon, four-phonon and isotope scattering, and wave-like tunnelling between branches, on forces from r²SCAN", "program": "The DFT code, phono3py 4.13 and FourPhonon 1.3, with our own scripts for the force constants", "known_error": "In our test of r²SCAN near 300 K on 7 crystals with such strongly damped phonons, it was typically a factor of 1.4 from the measured value, and mostly too low."}, "notes": ["The conductivity is a mean over directions, for the perfect lattice as it is at 0 K, whether or not that survives to this temperature.", "The force constants were fitted to the forces in 70 randomly displaced supercells, with Born charges found by perturbation theory with r²SCAN.", "The strongest bonds set the cubic forces' share, which says little of a loosely held atom.", "The carriers' medians are weighted by the heat that each mode carries, and that of the free path needn't be the product of the other two. These medians follow whichever modes still carry the heat, so more scattering can raise them.", "Branches are counted from the lowest at each wavevector.", "The phonons' mesh has 4,913 wavevectors, and a listed mode's share of the heat is that of all its equivalent wavevectors together. The modes nearest Γ also stand for the longer waves that the mesh misses, so their shares, and those of the lowest frequencies, depend on the mesh.", "Tunnelling between branches is in the conductivity, and is left out of the shares of the heat and of the medians.", "Wavevectors q are in the reciprocal axes of the conventional cell.", "The vibrations are calculated without spin–orbit coupling, which can shift them with such heavy atoms.", "The remaining notes are on the crystal's structure and ground state.", "The gap in r²SCAN is typically 20 to 30% too narrow, by our tests."], "caution": "Some of these results are doubtful; see the notes after them.", "structure": {"cell": {"a": 5.602}, "sites": [["Th", "4a", 0, 0, 0], ["O", "8c", 0.25, 0.25, 0.25]], "relaxed_in": "r²SCAN", "starting_structure": "a measured one from the Crystallography Open Database"}, "values": {"conductivity_W_per_m_K": 7.3, "isotopically_pure_conductivity_W_per_m_K": 7.4, "conductivity_in_100_nm_grains_W_per_m_K": 5.9, "frequency_below_which_heat_is_carried_in_100_nm_grains_cm-1": {"50%": 121, "90%": 361}, "percent_of_heat_by_the_lowest_three_branches_in_100_nm_grains": 65, "lattice_thermal_diffusivity_mm2_per_s": 2.7, "isochoric_heat_capacity_MJ_per_m3_K": 2.68, "heat_carriers": {"median_free_path_nm": 8.5, "median_speed_km_per_s": 3.2, "median_lifetime_ps": 3.3, "percent_of_heat_capacity_that_carries_half_the_heat": 4.3}, "frequency_below_which_heat_is_carried_cm-1": {"50%": 101, "90%": 346}, "percent_of_heat_by_frequency_cm-1": {"0 to 50": 24, "50 to 100": 26, "100 to 150": 17, "150 to 200": 4, "200 to 250": 2, "250 to 300": 8, "300 to 350": 9, "350 to 400": 5, "over 400": 4}, "percent_of_heat_by_branch": {"1": 19, "2": 29, "3": 24, "4": 6, "5": 8, "6": 9, "7 to 9": 5}, "modes_that_carry_the_most_heat": [{"branch": 3, "at": "q = (1/17, 1/17, 1/17)", "equivalent_wavevectors": 8, "frequency_cm-1": 33, "speed_km_per_s": 5.4, "lifetime_ps": 36, "percent_of_heat": 4.2}, {"branch": 2, "at": "q = (1/17, 1/17, 1/17)", "equivalent_wavevectors": 8, "frequency_cm-1": 20, "speed_km_per_s": 3.3, "lifetime_ps": 64, "percent_of_heat": 2.8}, {"branch": 1, "at": "q = (1/17, 1/17, 1/17)", "equivalent_wavevectors": 8, "frequency_cm-1": 20, "speed_km_per_s": 3.3, "lifetime_ps": 64, "percent_of_heat": 2.8}, {"branch": 2, "at": "q = (3/17, 1/17, 1/17)", "equivalent_wavevectors": 24, "frequency_cm-1": 36, "speed_km_per_s": 3.2, "lifetime_ps": 24, "percent_of_heat": 2.0}, {"branch": 3, "at": "q = (2/17, 2/17, 0)", "equivalent_wavevectors": 12, "frequency_cm-1": 55, "speed_km_per_s": 5.3, "lifetime_ps": 14, "percent_of_heat": 1.8}, {"branch": 3, "at": "q = (3/17, 1/17, 1/17)", "equivalent_wavevectors": 24, "frequency_cm-1": 66, "speed_km_per_s": 5.5, "lifetime_ps": 6.7, "percent_of_heat": 1.8}, {"branch": 1, "at": "q = (3/17, 1/17, 1/17)", "equivalent_wavevectors": 24, "frequency_cm-1": 34, "speed_km_per_s": 2.9, "lifetime_ps": 26, "percent_of_heat": 1.8}, {"branch": 3, "at": "q = (2/17, 0, 0)", "equivalent_wavevectors": 6, "frequency_cm-1": 42, "speed_km_per_s": 5.9, "lifetime_ps": 15, "percent_of_heat": 1.5}], "heat_capacity_weighted_anharmonic_linewidth_percent_of_frequency": 4.1, "cubic_forces_at_classical_thermal_displacements_percent_of_harmonic": 17, "four_phonon_percent_of_heat_carrying_phonons_scattering": 7, "tunnelling_percent_of_conductivity": 6}, "measured": ["The measured thermal conductivity of the lattice is 15.4 W/(m K), at about 93% of the theoretical density, at 300 K, on a ceramic (quoted by Peterson and Curtis, Oak Ridge National Laboratory report, 1970).", "Defects scatter too, so a real sample's value tends to lie below a perfect crystal's."], "ground_state": {"method": "r²SCAN", "program": "dft", "energy_above_hull_meV_per_atom": 0, "magnetic_order": "none"}, "notes_on_the_results": {"notes": ["The conductivity would be 7% higher without four-phonon scattering, and unchanged in the relaxation-time approximation.", "Our own correction for the longest sound waves, which phono3py's mesh samples poorly, gives 7% of the conductivity.", "The grains' walls are taken to scatter every phonon. The conductivity in grains includes 0.41 W/(m K) of tunnelling, which was calculated again with the walls' scattering added to the modes' widths.", "Tunnelling isn't calculated again for the mean values without four-phonon scattering and with one isotope of each element, but is held at 0.41 W/(m K).", "By the fitted force constants, the lowest optical mode at Γ is 269 cm⁻¹, with 88% of its kinetic energy on O and 12% on Th; and the lowest mode of the waves that double the cell, at L, is 95 cm⁻¹, moving the atoms mostly across the wavevector, with 99% of its kinetic energy on Th. A mode can be low because its atoms are heavy, so these shares needn't show which atom is held most loosely.", "At 600 K its phonons are strongly damped. Heat then also shifts their frequencies, which is left out, and can change the value by a third or more.", "A separate calculation of its harmonic spectrum, by frozen waves, found no imaginary mode at its own wavevectors."]}, "run_times": {"this_property": ["Drawing of randomly displaced supercells: 1 s on 4 vCPUs (AMD EPYC).", "r²SCAN single point, 74 runs: from 7 s (18 atoms, 2×2×2 k-mesh) to 26 s (30 atoms, 18 k-points) on 4 vCPUs (AMD EPYC), summing to 17 min.", "r²SCAN DFPT permittivity and Born charges with their ground state (3 atoms, 6×6×6 k-mesh, further k-points of its own for the field's response): 8 s on 4 vCPUs (Intel Xeon).", "phono3py and FourPhonon, phonon Boltzmann transport with three-phonon scattering and randomly sampled four-phonon processes, after a fit of force constants to given forces (3 atoms, 4,913 three-phonon q-points): 77 s on 16 vCPUs (AMD EPYC).", "Together these used 88 vCPU-minutes."]}}